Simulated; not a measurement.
{"formula": "Mg2Cu6P5", "space_group": "I4/mmm", "property": "optical response and colour of a metal", "method": {"name": "r²SCAN", "program": "dft", "known_error": "In our tests on 21 metals, its reflectance near 633 nm missed the measured one by 4 percentage points in the median, but by 19 to 28 in copper, TiN and AuAl₂, and in an earlier test by 38 in VN."}, "notes": ["The spectrum is that of independent particles, without local fields or spin–orbit coupling. The free electrons' damping isn't calculated, but taken as 0.1 eV. The transitions between bands are smeared by 0.1 eV, and their lifetimes, which would smooth peaks and dips, are left out.", "A reflectance is a flat surface's at normal incidence, and the colour is that of its mirror reflection in daylight. They and ε are means over polarisations. The film is free-standing and has that mean ε, and the sunlight is AM1.5G. The sphere is far smaller than the wavelength, and a value for a range is a mean over photon energy.", "r²SCAN puts the filled d bands of Cu too high, so any transitions from them begin too low, in a true metal by some tenths of an eV.", "The lowest plasmon is taken as the first energy at which ε₁ rises through zero with an ε₂ under 2, or under 5 if that zero is sharp. The strongest peak of energy loss can lie far higher. Over 8 eV ε₁ often grazes zero, so the plasmon can be many eV wide, and another zero could have counted. Its energy hasn't been tested against measurement."], "structure": {"cell": {"a": 3.886, "c": 24.637}, "sites": [["Mg", "4e", 0, 0, 0.1477], ["Cu", "4d", 0, 0.5, 0.25], ["Cu", "8g", 0, 0.5, 0.0573], ["P", "2a", 0, 0, 0], ["P", "4e", 0, 0, 0.3024], ["P", "4e", 0, 0, 0.3919]], "relaxed_in": "r²SCAN", "starting_structure": "a guess, made by putting other elements into another crystal's structure, and relaxing or resizing it with learned potentials"}, "values": {"unscreened_plasma_energy_of_free_electrons_eV": 3.69, "least_unscreened_plasma_energy_over_polarisations_eV": 3.24, "polarisation_of_plasmon_and_onset": "across c", "lowest_plasmon_eV": 18.39, "interband_onset_eV": null, "reflectance_percent": {"450 nm": 45, "550 nm": 40, "633 nm": 39, "650 nm": 39}, "permittivity_at_633_nm": {"ε1": 11, "ε2": 14}, "interband_ε2": {"0.5 eV": 20, "0.75 eV": 9.5, "1 eV": 5.5, "1.25 eV": 4.3, "1.5 eV": 5.3, "2 eV": 14, "3 eV": 15, "5 eV": 9.5}, "colour_CIELAB": {"L*": 70, "a*": 0, "b*": -6, "C*": 6}, "sunlight_absorbed_by_an_opaque_piece_percent": 57, "daylight_through_a_10_nm_film_percent": 31, "width_of_hyperbolic_range_eV": 0.0, "absorption_of_a_small_sphere_in_water_um2_per_um3": {"400 to 700 nm": 7.7, "700 to 1350 nm": 8.9}, "mean_interband_ε2_from_800_to_2500_nm": 7.5}, "ground_state": {"method": "r²SCAN", "program": "dft", "energy_above_hull_meV_per_atom": 106, "magnetic_order": "none"}, "notes_on_the_results": {"notes": ["The free electrons' plasma energy is 3.69 eV (3.9 across c and 3.2 along c). The plasmon is given for light polarised across c, where the crystal conducts best. That polarisation's ε₁ first rises through zero at 1.15 eV, but with an ε₂ of 4.0 that is too damped to count as a plasmon. With such a loss a zero counts only if its width is under a fifth of its energy, and this one's width is 0.25 eV, which depends on the assumed damping. The lowest zero that is sharp, or has little loss, is the plasmon at 18.39 eV.", "Up to 8 eV, the mean ε₂ of the transitions between bands has a local peak of 18 at 3.3 eV. For light polarised across c, the ε₂ of the transitions between bands is already over 1 at 0.3 eV, the lowest energy that is looked at, so no onset is given. A clear window, in which it stays under 1 just above the plasmon, is looked for only where the plasmon lies under 5 eV.", "At 633 nm, by axis, ε is 9.4 + 5.8i across c and 16 + 31i along c. Depending on the polarisation, it reflects 31% across c and 56% along c, a contrast of 26 points by the unrounded values.", "Between 0.5 and 5 eV, a small sphere of it in water absorbs with its most prominent peak at 1.06 eV, where its cross-section for each volume is 20 μm² per μm³ and ε is −3.2 + 4.4i for the polarisation that absorbs most. By 5 eV that cross-section has risen further, to 56. The sphere's plasmon needs ε₁ near −3.5 and a small ε₂.", "From 2.48 eV to 3.46 eV, ε₁ is negative for one polarisation and positive for another, and that is the widest of several such stretches. But to count as hyperbolic it has to be larger in size than ε₂ in both, and no such range is 0.05 eV wide. Within that stretch it comes nearest at 3.00 eV, where ε is 16 + 14i across c and −3.0 + 16i along c."]}, "run_times": {"this_property": ["r²SCAN single point with independent-particle optics (13 atoms, 324 k-points, 162-point k-mesh for the optics, 140 bands, k·p interpolation between the k-points): 1.8 min on 4 vCPUs (Intel Xeon)."]}}